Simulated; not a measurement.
{"step": "Al(Me-amd)Cl2* → Al(Me-amd)Cl* + Cl*", "abbreviations": {"Me-amd": "N,N'-dimethylacetamidinate, C4H9N2"}, "face": "NiAl(100)", "about": "Part of a network of reactions for the thermal atomic layer deposition of NiAl on itself. The slab was cut from the crystal at rev-vdW-DF2's lattice (a = 2.881 Å), and is 8.6 Å thick, with its lowest 57% of atoms held and Al outermost. In rev-vdW-DF2 its surface energy is 26% above that of the lowest face that was tried, (110), at chemical potentials midway between those of the film's equilibria with its two neighbouring solids. In rev-vdW-DF2's tests of this slab with Cl, CO and an adatom, a finer k-mesh than the energies' moved an energy of adsorption by up to 0.02 eV (1.4%), a wider cell (where the site was the same) by 0.007 eV (0.4%), and more held layers by 0.03 eV (1.9%), where the percentages are of those energies' mean size.", "method": "Plane-wave PAW DFT in our DFT code. rev-vdW-DF2 made the structures and vibrations, from starts that learned potentials proposed, and r²SCAN+rVV10, optB88-vdW and RPBE are single points on those structures. optB88-vdW is close kin to rev-vdW-DF2, so their agreement shows little, and RPBE has no dispersion, so it binds large fragments too weakly. A star marks what is adsorbed. Each fragment is alone in its cell on a clean face, where a film that grows is crowded and rough. Energies are electronic, with no zero-point energy unless they say so. The slab is Al48Ni36, with its lowest 48 atoms held, in a cell of 1.00 nm² by 27.5 Å, with a dipole correction. Its k-mesh is 2×2 shifted for structures and 3×3 shifted for energies, which are extrapolated from a Gaussian smearing of 0.2 eV. Each energy had a search for lower electronic states. rev-vdW-DF2's also tested for a magnet, and the other methods have spin only where it found one. Wavenumbers are with the slab held still, so by the reduced mass the stretch of a bond to one of its atoms is too low, by up to about half where that atom is much the lighter. Reactants and products are each at their lowest found, and apart, from runs that aren't among those timed here. Free molecules and solids were relaxed in rev-vdW-DF2 too, in cells and meshes of their own, and each method has one cutoff for them and the slab. Atoms count as bonded within 1.22 times the sum of their covalent radii plus 0.1 Å, and hollows of different stacking aren't told apart.", "search": "The learned potential PET-MAD began 18 scans and 40 guesses with the bonds half made, and refined the lowest, which it also tried at 24 other places. Another learned potential climbed from 32 copies of the lowest tops. A second search began from a low pose of Al(Me-amd)Cl2* that DFT had relaxed. DFT tried 5 of the lowest paths, and a lower one may exist. Moves between sites and conformers are taken to be faster than the step. One calculator jumped between all these structures, which is the likely cause of any warning on its trajectory's energy.", "known_errors": ["Against 15 barriers of small molecules on Ru, Rh, Ir and NiAl, derived from measurements (three are those of functionals that match molecular beams, one of them RPBE), the mean absolute error was 0.41 eV (46% of the mean size) in rev-vdW-DF2, 0.50 (55%) in r²SCAN+rVV10, 0.35 (39%) in optB88-vdW and 0.16 (18%) in RPBE. On average rev-vdW-DF2 put the 7 from the gas 0.56 eV (77%) too low, the 5 splittings on the surface 0.29 eV (31%) too low and the 3 recombinations 0.28 eV (22%) too high. In rev-vdW-DF2, 29 differences between them of over 0.2 eV (0.87 on average) were 58% off, and 86% had the right sign. So rev-vdW-DF2 missed our pass mark (0.2 eV and 25%, with differences under 50% off and 85% right in sign). RPBE met it. Trends between faces are barely tested. No measured case had a halogen, a precursor or a large ligand, or was on Mo or a silicide.", "In all 26 whole reactions that were checked against tabulated enthalpies (of metal halides, carbonyls and RuO₄), all four methods put the way from the gaseous precursor to the film too far uphill, by a mean 1.6 to 1.9 eV a molecule (47% to 57% of the mean size). Their spread doesn't show this error, and how it's shared among the steps is unknown.", "A random 162 steps were searched again on PET-MAD alone, about three times as hard and from another seed. In rev-vdW-DF2 its top was over 0.1 eV lower (about 14% of a typical barrier) in 24, and that much higher in 11. Only 10 of the lower ones were converged saddles that lead to the products, and those were at most 0.5 eV lower.", "As a test of the program alone, VASP made r²SCAN+rVV10 single points on the same structures for 1099 steps of smaller fragments without spin. Its barriers differed from our DFT code's by a mean 0.004 eV (0.6% of their mean size), and by at most 0.03."], "outcome": "The top is a saddle that was converged on DFT's forces, with a negative curvature along its mode. DFT relaxations from its two sides gave the structures before and after it. Those could stop at 0.05 eV/Å, so either may be a shelf and no true minimum.", "top_above_the_reactants_eV": {"rev-vdW-DF2": 0.46, "r²SCAN+rVV10": 0.53, "optB88-vdW": 0.48, "RPBE": 0.47, "range": "0.07 eV, 14% of their mean size (0.07 eV without RPBE)"}, "top_above_the_free_molecule_eV": {"rev-vdW-DF2": -3.04, "r²SCAN+rVV10": -3.21, "optB88-vdW": -3.15, "RPBE": -1.04, "range": "2.17 eV, 83% of their mean size (0.17 eV without RPBE)", "signs": "agree"}, "reaction_energy_eV": {"rev-vdW-DF2": -0.08, "r²SCAN+rVV10": -0.07, "optB88-vdW": -0.1, "RPBE": -0.25, "range": "0.18 eV, 144% of their mean size (0.03 eV without RPBE)", "signs": "agree"}, "rates": {"about": "By transition-state theory, at kT/h over the highest in free energy of the top and the two sides, with no tunnelling, diffusion or count of equivalent paths. Where two fragments meet, a constant is per site, and is to be multiplied by both coverages. The adsorbate's atoms vibrate harmonically on a rigid slab, with imaginary modes and those under 50 cm⁻¹ raised to that, which understates the entropy of what is loosely bound.", "°C": [200, 300, 400], "forward": {"rev-vdW-DF2_zero_point_change_to_the_top_eV": -0.03, "rev-vdW-DF2_prefactor_over_the_top_at_300_°C_per_s": "9.9e+12", "log10_rate_constant_per_s": {"rev-vdW-DF2": [8.3, 9.2, 9.8], "r²SCAN+rVV10": [7.6, 8.6, 9.3], "optB88-vdW": [8.1, 9.0, 9.6], "RPBE": [8.3, 9.1, 9.7], "range": [0.7, 0.6, 0.5], "range_without_RPBE": [0.7, 0.6, 0.5]}}, "backward": {"rev-vdW-DF2_zero_point_change_to_the_top_eV": -0.02, "rev-vdW-DF2_prefactor_over_the_top_at_300_°C_per_s": "3.8e+12", "log10_rate_constant_per_s": {"rev-vdW-DF2": [7.0, 8.0, 8.7], "r²SCAN+rVV10": [6.4, 7.5, 8.3], "optB88-vdW": [6.6, 7.7, 8.4], "RPBE": [5.2, 6.5, 7.4], "range": [1.8, 1.5, 1.3], "range_without_RPBE": [0.6, 0.5, 0.4]}}, "from_the_gas": {"about": "Of an ideal gas that is trapped at every collision, and then either leaves or takes this step, on 15 sites a nm².", "collisions_per_site_and_s_at_10_Pa": [6000.0, 5400.0, 5000.0], "log10_chance_per_collision": {"rev-vdW-DF2": [0.0, 0.0, 0.0], "r²SCAN+rVV10": [0.0, 0.0, 0.0], "optB88-vdW": [0.0, 0.0, 0.0], "RPBE": [0.0, -0.1, -0.9], "range": [0.0, 0.1, 0.9], "range_without_RPBE": [0.0, 0.0, 0.0]}}}, "in_rev-vdW-DF2": {"apart": {"Al(Me-amd)Cl2*": "Al to 2 Al; N to 1 Al; C to 1 Al; N to 2 Al; Cl to 1 Al", "Al(Me-amd)Cl*": "Al to 3 Al; N to 1 Al (×2); C to 1 Al", "Cl*": "Cl to 2 Al"}, "along_the_path": {"before": {"eV_against_the_top_on_the_structures_mesh": -0.48, "parting_Al1–Cl18_Å": 2.37, "bonded": "Al to 2 Al; N to 1 Al; C to 1 Al; N to 2 Al; Cl to 1 Al"}, "top": {"eV_against_the_top_on_the_structures_mesh": 0.0, "parting_Al1–Cl18_Å": 3.51, "bonded": "Al to 2 Al; N to 1 Al; C to 1 Al; N to 2 Al; Cl to 2 Al"}, "after": {"eV_against_the_top_on_the_structures_mesh": -0.45, "parting_Al1–Cl18_Å": 4.53, "bonded": "Al to 3 Al; N to 1 Al; C to 1 Al; N to 2 Al; Cl to 1 Al"}}, "at_the_top": {"bonds_to_the_slab_Å": {"Al1–Al(s)": [2.51, 2.96], "N6–Al(s)": [1.99], "C7–Al(s)": [2.14], "N12–Al(s)": [1.99, 2.09], "Cl18–Al(s)": [2.34, 2.74]}, "own_bonds_Å": {"Al1–N6": 1.97, "C2–N6": 1.49, "N6–C7": 1.52, "C7–C8": 1.53, "C7–N12": 1.54, "N12–C13": 1.49, "Al1–Cl17": 2.13}, "bader_charge_e": -3.12, "bader_charges_e": {"Al1": 0.97, "C2": 0.27, "N6": -1.51, "C7": -0.05, "C8": 0.01, "N12": -1.45, "C13": 0.28, "Cl17": -0.81, "Cl18": -0.86}, "work_function_eV": {"clean": 4.22, "with_it": 4.23}, "largest_move_of_a_slab_atom_Å": 0.24, "wavenumbers_cm-1": "70i 46 72 85 113 127 132 162 182 203 217 221 245 253 275 301 314 331 339 363 440 505 522 577 682 718 742 960 976 1032 1051 1060 1098 1099 1122 1152 1362 1386 1394 1421 1423 1425 1441 1444 1458 2909 2917 2924 2964 2977 2979 2999 3002 3009", "structure_Å": "Al1 0.00 0.00 2.21; C2 -2.68 0.48 2.82; H3 -3.71 0.73 2.49; H4 -2.63 -0.62 2.86; H5 -2.50 0.87 3.83; N6 -1.67 0.98 1.85; C7 -1.58 2.50 1.73; C8 -0.96 3.13 2.97; H9 -1.49 2.90 3.91; H10 0.08 2.80 3.09; H11 -0.93 4.23 2.85; N12 -2.97 3.08 1.44; C13 -3.72 3.56 2.64; H14 -3.91 2.76 3.37; H15 -3.21 4.39 3.15; H16 -4.70 3.94 2.30; Cl17 0.40 -0.02 4.30; Cl18 2.77 2.15 2.08; Al(s) -1.85 0.44 -0.06; Al(s) 0.58 -1.19 0.07; Al(s) -0.38 2.82 -0.01; Al(s) -4.14 2.12 0.00; Al(s) -2.72 4.39 -0.04; Al(s) 2.12 1.25 0.03; Al(s) 3.68 3.64 -0.02"}}, "notes": ["No barrier was sought between the gas and its adsorbed state."], "run_times": ["a search for a fragment's poses with the learned potential PET-MAD (102 atoms): 1,337 s on 16 vCPUs (AMD EPYC).", "a search for a step's saddles with the learned potential PET-MAD, 2 runs (102 atoms): 994 to 1,896 s each on 16 vCPUs (AMD EPYC, Intel Xeon).", "rev-vdW-DF2 search for a saddle and its ends in our DFT code, with the learned potential PET-MAD choosing the steps, 3 runs (102 atoms): 277 to 825 s each on 16 vCPUs (AMD EPYC, Intel Xeon).", "rev-vdW-DF2 relaxation of a slab in our DFT code (84 atoms): 53 s on 16 vCPUs (Intel Xeon).", "rev-vdW-DF2 single point on a slab in our DFT code, with a search for lower electronic states, 3 runs (84 to 102 atoms): 37 to 398 s each on 16 vCPUs (AMD EPYC, Intel Xeon).", "r²SCAN+rVV10 single point on a slab in our DFT code, with a search for lower electronic states, 2 runs (84 to 102 atoms): 130 to 146 s each on 16 vCPUs (AMD EPYC).", "optB88-vdW single point on a slab in our DFT code, with a search for lower electronic states, 2 runs (84 to 102 atoms): 73 to 176 s each on 16 vCPUs (Intel Xeon).", "RPBE single point on a slab in our DFT code, with a search for lower electronic states, 2 runs (84 to 102 atoms): 44 to 59 s each on 16 vCPUs (Intel Xeon).", "searches for saddles and their ends with a learned potential, and not DFT (102 atoms): 25 s on one shared H100.", "rev-vdW-DF2 force constants of an adsorbate by finite differences in our DFT code, 3 runs (102 atoms): 453 to 1,179 s each on 16 vCPUs (AMD EPYC, Intel Xeon)."]}